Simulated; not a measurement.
{"film": "amorphous InGaZnO₄", "defect": "one added H", "series": "Added H atoms in amorphous InGaZnO₄, from site to site", "method": "Plane-wave PAW DFT in our DFT code, at the one k-point (¼, ¼, ¼) and at the film's own fixed lattice. r²SCAN found the structures, with the middle of a smooth cutoff at 330 eV in the searches and then at 540 eV. HSE06, DD-PBE0 and HISS are single points at those structures, at 510 eV. DD-PBE0 has 1/ε∞ = 0.276 of exact exchange, by the film's calculated ε∞, and HISS is a double range-separated hybrid. An even number of electrons was relaxed without spin, and then tested for a lower magnetic state in r²SCAN, but in the hybrids only at saddles with a narrow gap. \"HSE06, relaxed\" is no single point, but has each structure converged again in HSE06. At each charge DFT relaxed starting structures about the site, and for a full shell that stayed there a learned potential proposed more. The lowest form at the site was taken, which needn't be the lowest in the cell. Where hops were searched, it then settled, step by step, into any lower minimum that it reaches with its electrons kept, either over less than 0.2 eV or, if that minimum is no hop away, by a way no higher than its lowest hop. Values are for the settled form unless they say otherwise. H was searched throughout one sphere, of radius 3.5 Å about an O, so its forms lie at different places. At +1 it's a hydroxyl. At −1 it was searched as H⁻ on metal, and separately as a hydroxyl beside two electrons that metals trap within 4.2 Å of the H, and a level takes the lower of those in each method unless it says otherwise. That second search mostly began by drawing two metals together as the O between them made way. It had no learned potential, hops or settling, so how fast its form arises is unknown, and charge 0 wasn't started from it. A hop moves an O or H by over 1.5 Å to another site, or changes what an H is bonded to. It keeps any trapped electrons at every minimum and saddle on its way, and in r²SCAN has a barrier back of at least 0.15 eV. Its barrier is r²SCAN's highest saddle over the start, with no zero-point energy or correction for images. Where it has several, those within 0.1 eV of that one were tested too, and some lower ones, as where its prefactor is large. Its rate adds the waiting time over any of them that lengthens the wait by a quarter or more in some method. An untested one may still be the slowest. A rate is along that one way, and counts no time in any minimum but the start. A hop's end may fall further. A single hop may be undone, so these aren't the activation energies of diffusion. Climbing-image nudged elastic bands (NEBs) ran towards the likeliest neighbouring minima. A saddle was sought at each hump, and any that converged was relaxed down both sides, until saddles, or NEBs with no hump, joined the two ends, or a few rounds had run. The lowest hops found are given, with each sort of end in turn. Rates are from harmonic transition-state theory with quantum modes and no thermal expansion, times Skodje and Truhlar's tunnelling factor for a parabolic barrier. A prefactor is one saddle's rate divided by exp(−barrier/kT), so it includes the zero-point energy, which the barrier leaves out. Every method's rate has r²SCAN's prefactor, in which any other mode within 15 cm⁻¹ of zero counts as 15. The modes are the whole cell's, at the lower cutoff. Structures and charges are r²SCAN's. In, Ga and Zn count as bonded to O within 2.65, 2.35 and 2.5 Å, and to H within 2.45, 2.2 and 2.25. A bond to O is broken or made if it passes that by 0.15 Å on both sides. Coordinates are in Å from the O, the vacant site, the H or the middle of two H.", "film's_making": "The film is modelled by 8 cubic, periodic and stoichiometric cells of 168 atoms, with no surface and no hydrogen of their own. A learned potential cooled each from a melt, at 10 K/ps from 1,900 to 700 K, at no pressure. r²SCAN relaxed the cells to zero pressure, though a cube keeps a shear stress of about 1 GPa, and aged them: it put a vacancy (neutral, and +2) or a proton at each O, or a hydride beside each metal atom, relaxed, undid that and relaxed again, and kept any form that was over 0.04 eV lower with no O–O or metal–metal bond. A wider search can still find lower ones. A sputtered or ALD film isn't made so, and its structure may differ.", "known_errors": "At 34 sites r²SCAN's search was repeated with twice the effort and another seed. Of their 50 lowest barriers, 37 stayed within 0.05 eV. The rest moved by a median of 24%, and three several-fold, mostly as the defect began in another form. At the full cutoff and with opposite finite differences, 12 hops' r²SCAN prefactors moved by 0.08 of a decade (root mean square; 20%), but the harmonic approximation itself wasn't tested. Converged again in cells eight times as large, in r²SCAN at the lower cutoff, 61 barriers moved by 0.10 eV (root mean square; 12% of their mean), and most where the defect rearranges the film widely. Nine more had saddles whose filled level lay over r²SCAN's conduction edge or within 0.3 eV of it, and at least four of those ionised. Even with their electrons kept at the defect, the nine fell by 25% on average (17% in HSE06 at those structures), and two by over 75%. At the same structures, 31 r²SCAN barriers differed in VASP by 0.05 eV (root mean square; 6%). Against the RPA at the same structures, 36 barriers of defects with H were on average 12% lower in r²SCAN, and 7 to 8% in HSE06 and DD-PBE0, while HISS's scattered by 12%. For 24 of bare vacancies, the root mean square difference was 5% in HSE06 and DD-PBE0, 10% in r²SCAN and 14% in HISS. ", "lab_check": "We found no measurement of single hops in a film, or of H⁻'s, so only H⁺'s long-range diffusion was tested. For H⁺ in crystalline In₂O₃, HSE06's diffusivity at 450 °C was 6 times the measured one, within our bar of 30 times, but its activation energy was 44% (0.21 eV) too high, which misses our bar of 25%. In amorphous InGaZnO₄, HSE06's diffusivity (a geometric mean of eight cells) was off from four measured ones by a factor of 12 (from the logarithms' root mean square), within the bar of 30, being about 12 times too low at 100 °C and 19 times too high at 400. Its activation energy was 54% (0.44 eV) over the slope through those four, which misses the bar of 25%, and the other methods' were 46 to 68% over. The search was widened after the first comparison, in which HSE06 had a factor of 14 and 61%. The four are from one study, by way of a later paper's figure, of films rich in H whose ratio we took to be 1:1:1, and don't lie on one line: deuterium's slope up to 200 °C is 0.89 eV, and H's from 300 °C is 1.29. In crystalline ZnO, where we set no bar as measured slopes disagree, HSE06's diffusivity at 300 °C was about 85 times two measured ones, which traps may lower. Models of films' anneals and transistors' drift that were built on like calculations have missed their tests against measurements.", "cell": {"atoms": "In24 Ga24 Zn24 O96", "side_Å": 12.85, "film's_density_g/cm³": 5.84}, "site": "cell 7, site 140, an O that was chosen at random, apart from its cell's others", "charges": [{"charge": "+1", "start": {"hydrogen_is": "a hydroxyl", "hydrogen": [{"nearest_O_Å": 0.974, "next_O_Å": 2.32, "between_those_O_Å": 2.69, "nearest_O's_metals": "Zn at 2.08 Å (4 O), Ga at 2.13 Å (5 O), In at 2.18 Å (5 O)", "Bader_charge_e": 0.61}]}, "search": "15 relaxations at neighbouring places, 29 NEBs and 44 saddles", "hops": [{"hop": "the proton moves to another O", "saddles_on_the_way": 1, "H_moves_Å": [1.44], "film's_change": {"furthest_move": "Zn by 0.24 Å"}, "saddle": {"its_unstable_mode_moves_most": "H", "hydrogen": [{"nearest_O_Å": 1.208, "next_O_Å": 1.32, "between_those_O_Å": 2.52, "nearest_O's_metals": "Zn at 2.15 Å (5 O), In at 2.18 Å (6 O), In at 2.19 Å (5 O)", "Bader_charge_e": 0.62}], "atoms_within_3.5_Å_of_the_moving_H_xyz": "H 0.00 0.00 0.00; O -0.02 -1.19 0.21; O -0.08 1.31 -0.13; Zn -1.45 1.83 1.21; In -2.12 -1.44 0.81; In -0.27 -2.32 -1.63; O -2.69 0.46 0.84; In 1.75 2.27 -0.17; O -1.09 0.84 -2.59; Zn 1.59 -2.41 0.92; O 0.36 0.49 3.10; O 1.05 -1.18 -2.78; Ga -1.12 2.48 -1.67; O -2.42 -1.63 -1.37; O 2.63 1.38 1.50", "imaginary_wavenumber_cm⁻¹": 1081}, "end": {"hydrogen_is": "a hydroxyl", "hydrogen": [{"nearest_O_Å": 0.98, "next_O_Å": 2.33, "between_those_O_Å": 3.29, "nearest_O's_metals": "Zn at 2.21 Å (5 O), In at 2.22 Å (6 O), In at 2.24 Å (5 O)", "Bader_charge_e": 0.6}]}, "end_over_the_start_eV": {"r²SCAN": 0.22, "HSE06": 0.23, "DD-PBE0": 0.23, "HISS": 0.22, "HSE06, relaxed": 0.22}, "barrier_eV": {"r²SCAN": 0.6, "HSE06": 0.64, "DD-PBE0": 0.67, "HISS": 0.75, "HSE06, relaxed": 0.65}, "barrier's_range_across_methods": {"eV": 0.15, "percent_of_their_mean": 23}, "zero-point_change_eV": -0.16, "rates": {"100 °C": {"prefactor_THz": 7100.0, "log10_of_the_rate_per_second": {"r²SCAN": 7.8, "HSE06": 7.2, "DD-PBE0": 6.8, "HISS": 5.7, "HSE06, relaxed": 7.1}, "range_in_decades": 2.1, "H's_rate_over_D's": 6.0}, "250 °C": {"prefactor_THz": 1400.0, "log10_of_the_rate_per_second": {"r²SCAN": 9.4, "HSE06": 9.0, "DD-PBE0": 8.7, "HISS": 7.9, "HSE06, relaxed": 8.9}, "range_in_decades": 1.5, "H's_rate_over_D's": 3.4}, "400 °C": {"prefactor_THz": 660.0, "log10_of_the_rate_per_second": {"r²SCAN": 10.4, "HSE06": 10.0, "DD-PBE0": 9.8, "HISS": 9.2, "HSE06, relaxed": 10.0}, "range_in_decades": 1.1, "H's_rate_over_D's": 2.6}}}, {"hop": "the proton moves to another O", "saddles_on_the_way": 2, "H_moves_Å": [1.28], "film's_change": {"furthest_move": "Ga by 0.91 Å", "move_over_0.5_Å": "1 Ga and 2 O", "bonds_broken": "1 In–O and 2 Ga–O", "bonds_made": "1 Ga–O and 1 Zn–O"}, "saddle": {"its_unstable_mode_moves_most": "H", "hydrogen": [{"nearest_O_Å": 1.164, "next_O_Å": 1.31, "between_those_O_Å": 2.35, "nearest_O's_metals": "Ga at 1.92 Å (4 O), Ga at 2.12 Å (5 O), In at 2.18 Å (5 O)", "Bader_charge_e": 0.63}], "atoms_within_3.5_Å_of_the_moving_H_xyz": "H 0.00 0.00 0.00; O -0.59 -0.10 -1.00; O 0.32 0.83 0.96; Ga -0.79 1.89 -0.29; Ga -2.18 -1.18 -1.10; Zn -1.01 0.85 2.47; O 1.38 -2.13 -1.37; In 0.57 -0.72 -2.74; O 2.74 0.69 -0.72; In 2.34 1.30 1.19; O -2.20 -0.56 2.14; O 0.37 -2.58 1.74; O -2.05 2.10 1.13; O 0.49 3.15 -0.78; O -2.00 -2.64 0.05; In 0.16 -3.38 -0.18", "imaginary_wavenumber_cm⁻¹": 924}, "end": {"hydrogen_is": "a hydroxyl", "hydrogen": [{"nearest_O_Å": 1.009, "next_O_Å": 1.6, "between_those_O_Å": 2.57, "nearest_O's_metals": "Ga at 1.86 Å (4 O), In at 2.09 Å (5 O)", "Bader_charge_e": 0.65}]}, "end_over_the_start_eV": {"r²SCAN": 0.49, "HSE06": 0.42, "DD-PBE0": 0.41, "HISS": 0.36, "HSE06, relaxed": 0.42}, "barrier_eV": {"r²SCAN": 0.71, "HSE06": 0.7, "DD-PBE0": 0.71, "HISS": 0.76, "HSE06, relaxed": 0.69}, "barrier's_range_across_methods": {"eV": 0.07, "percent_of_their_mean": 10}, "zero-point_change_eV": -0.11, "other_saddles_that_slow_it": [{"over_r²SCAN's_highest_eV": {"r²SCAN": -0.11, "HSE06": -0.15, "DD-PBE0": -0.17, "HISS": -0.24}, "imaginary_wavenumber_cm⁻¹": 53, "zero-point_change_eV": 0.01, "prefactor_THz": {"100 °C": 3.7, "250 °C": 3.9, "400 °C": 4.0}}], "rates": {"100 °C": {"prefactor_THz": 270.0, "log10_of_the_rate_per_second": {"r²SCAN": 4.3, "HSE06": 4.8, "DD-PBE0": 4.7, "HISS": 4.1, "HSE06, relaxed": 4.8}, "range_in_decades": 0.7, "H's_rate_over_D's": 1.7}, "250 °C": {"prefactor_THz": 100.0, "log10_of_the_rate_per_second": {"r²SCAN": 6.7, "HSE06": 7.0, "DD-PBE0": 6.9, "HISS": 6.6, "HSE06, relaxed": 7.1}, "range_in_decades": 0.4, "H's_rate_over_D's": 1.5}, "400 °C": {"prefactor_THz": 63.0, "log10_of_the_rate_per_second": {"r²SCAN": 8.0, "HSE06": 8.2, "DD-PBE0": 8.2, "HISS": 8.0, "HSE06, relaxed": 8.3}, "range_in_decades": 0.3, "H's_rate_over_D's": 1.4}}, "notes": ["Its rates, and H's over D's (in r²SCAN), count the other saddle given too, while the barrier and the prefactor beside them are those of r²SCAN's highest alone. A height over it is from single points at both saddles, as the search left them, with spin tested only at a narrow gap. Relaxed HSE06 takes HSE06's."]}, {"hop": "the proton moves to another O", "saddles_on_the_way": 2, "H_moves_Å": [2.21], "film's_change": {"furthest_move": "In by 0.87 Å", "move_over_0.5_Å": "1 In", "bonds_broken": "1 In–O", "bonds_made": "2 In–O"}, "saddle": {"its_unstable_mode_moves_most": "H", "hydrogen": [{"nearest_O_Å": 1.134, "next_O_Å": 1.37, "between_those_O_Å": 2.44, "nearest_O's_metals": "Ga at 1.95 Å (4 O), Ga at 2.15 Å (5 O), In at 2.18 Å (5 O)", "Bader_charge_e": 0.63}], "atoms_within_3.5_Å_of_the_moving_H_xyz": "H 0.00 0.00 0.00; O -0.86 0.69 -0.25; O 0.84 -1.06 -0.21; In -0.06 0.77 -2.28; Ga -2.51 -0.35 -0.26; In -0.26 -2.57 0.78; O -0.01 1.92 2.07; O 2.39 1.56 0.24; Ga -1.06 2.60 0.70; Ga 2.55 -1.67 0.09; O -2.39 -1.76 0.95; O -0.06 -1.81 2.73; O 1.99 0.95 -2.48; O -2.59 -1.28 -1.85", "imaginary_wavenumber_cm⁻¹": 583}, "end": {"hydrogen_is": "a hydroxyl", "hydrogen": [{"nearest_O_Å": 0.978, "next_O_Å": 2.07, "between_those_O_Å": 2.89, "nearest_O's_metals": "Ga at 1.88 Å (4 O), In at 2.20 Å (6 O)", "Bader_charge_e": 0.62}]}, "end_over_the_start_eV": {"r²SCAN": 0.21, "HSE06": 0.18, "DD-PBE0": 0.18, "HISS": 0.18, "HSE06, relaxed": 0.19}, "barrier_eV": {"r²SCAN": 0.96, "HSE06": 0.96, "DD-PBE0": 0.97, "HISS": 1.05, "HSE06, relaxed": 0.95}, "barrier's_range_across_methods": {"eV": 0.09, "percent_of_their_mean": 10}, "zero-point_change_eV": -0.1, "rates": {"100 °C": {"prefactor_THz": 68.0, "log10_of_the_rate_per_second": {"r²SCAN": 0.9, "HSE06": 0.9, "DD-PBE0": 0.7, "HISS": -0.3, "HSE06, relaxed": 0.9}, "range_in_decades": 1.3, "H's_rate_over_D's": 3.6}, "250 °C": {"prefactor_THz": 25.0, "log10_of_the_rate_per_second": {"r²SCAN": 4.1, "HSE06": 4.2, "DD-PBE0": 4.0, "HISS": 3.3, "HSE06, relaxed": 4.2}, "range_in_decades": 0.9, "H's_rate_over_D's": 2.6}, "400 °C": {"prefactor_THz": 15.0, "log10_of_the_rate_per_second": {"r²SCAN": 6.0, "HSE06": 6.0, "DD-PBE0": 5.9, "HISS": 5.3, "HSE06, relaxed": 6.0}, "range_in_decades": 0.7, "H's_rate_over_D's": 2.1}}}]}, {"charge": "−1", "start": {"hydrogen_is": "H on metal", "hydrogen": [{"nearest_O_Å": 2.543, "its_metals": "Ga at 1.83 Å (5 O), In at 1.88 Å (4 O)", "Bader_charge_e": -0.48}]}, "search": "22 relaxations at neighbouring places, 14 NEBs and 20 saddles", "ionising": "It can give electrons to the conduction band, as it becomes a hydroxyl. In r²SCAN the lowest such way found has its top 0.77 eV over the start. That is only an upper bound, and has no rate, since the band lies well over its true edge at this k-point.", "hops": [{"hop": "H moves among the metals", "saddles_on_the_way": 1, "H_moves_Å": [2.18], "film's_change": {"furthest_move": "O by 1.25 Å", "move_over_0.5_Å": "3 O, 1 Ga, 2 In and 1 Zn", "bonds_broken": "2 In–O, 1 Ga–O and 1 Zn–O", "bonds_made": "4 In–O, 1 Ga–O and 1 Zn–O"}, "saddle": {"its_unstable_mode_moves_most": "H", "hydrogen": [{"nearest_O_Å": 2.586, "its_metals": "In at 1.84 Å (5 O)", "Bader_charge_e": -0.43}], "atoms_within_3.5_Å_of_the_moving_H_xyz": "H 0.00 0.00 0.00; In -0.47 0.84 -1.57; O 1.64 1.26 -1.55; O 0.26 -2.34 1.20; O -2.17 1.46 -0.39; Zn 2.28 1.56 0.35; Ga 0.53 1.02 2.56; O 2.17 0.20 1.85; O 0.90 2.48 1.33; O -1.19 -0.99 -2.54; Ga -0.96 -1.74 2.43; In 2.30 -1.89 1.34; O 2.90 -1.38 -0.67; O -1.30 1.59 2.56; O -2.61 -1.21 1.87; In -1.43 2.96 1.04", "imaginary_wavenumber_cm⁻¹": 91}, "end": {"hydrogen_is": "H on metal", "hydrogen": [{"nearest_O_Å": 2.521, "its_metals": "Zn at 1.67 Å (3 O), In at 1.91 Å (4 O)", "Bader_charge_e": -0.41}]}, "end_over_the_start_eV": {"r²SCAN": -0.29, "HSE06": -0.22, "DD-PBE0": -0.23, "HISS": -0.22, "HSE06, relaxed": -0.24}, "barrier_eV": {"r²SCAN": 0.49, "HSE06": 0.56, "DD-PBE0": 0.57, "HISS": 0.65, "HSE06, relaxed": 0.55}, "barrier's_range_across_methods": {"eV": 0.16, "percent_of_their_mean": 28}, "zero-point_change_eV": -0.07, "rates": {"100 °C": {"prefactor_THz": 250.0, "log10_of_the_rate_per_second": {"r²SCAN": 7.8, "HSE06": 6.8, "DD-PBE0": 6.7, "HISS": 5.7, "HSE06, relaxed": 6.9}, "range_in_decades": 2.2, "H's_rate_over_D's": 1.3}, "250 °C": {"prefactor_THz": 180.0, "log10_of_the_rate_per_second": {"r²SCAN": 9.6, "HSE06": 8.8, "DD-PBE0": 8.7, "HISS": 8.0, "HSE06, relaxed": 8.9}, "range_in_decades": 1.5, "H's_rate_over_D's": 1.2}, "400 °C": {"prefactor_THz": 160.0, "log10_of_the_rate_per_second": {"r²SCAN": 10.6, "HSE06": 10.0, "DD-PBE0": 9.9, "HISS": 9.4, "HSE06, relaxed": 10.1}, "range_in_decades": 1.2, "H's_rate_over_D's": 1.1}}}, {"hop": "H moves among the metals", "saddles_on_the_way": 2, "H_moves_Å": [5.95], "film's_change": {"furthest_move": "In by 0.94 Å", "move_over_0.5_Å": "2 In, 1 O and 1 Zn", "bonds_broken": "1 In–O, 2 Ga–O and 1 Zn–O", "bonds_made": "2 In–O and 1 Zn–O"}, "saddle": {"its_unstable_mode_moves_most": "H", "hydrogen": [{"nearest_O_Å": 2.099, "its_metals": "Ga at 1.57 Å (4 O), Zn at 2.10 Å (4 O)", "Bader_charge_e": -0.41}], "atoms_within_3.5_Å_of_the_moving_H_xyz": "H 0.00 0.00 0.00; Ga -1.25 0.92 0.20; O 1.55 -0.19 -1.40; Zn 2.05 0.05 0.48; O -1.96 -0.72 1.23; Zn 0.57 1.28 -2.17; In 0.78 -2.08 -1.34; O -0.75 2.28 -1.16; O -0.88 1.73 1.87; O 1.98 -1.96 0.80; O -1.33 -2.36 -1.28; In -1.02 -0.09 2.99; O 2.04 1.53 1.97; Ga -2.57 -1.94 0.04; O -3.01 1.52 0.12", "imaginary_wavenumber_cm⁻¹": 147}, "end": {"hydrogen_is": "H on metal", "hydrogen": [{"nearest_O_Å": 2.41, "its_metals": "Zn at 1.71 Å (4 O), Zn at 1.75 Å (4 O), Zn at 2.04 Å (4 O)", "Bader_charge_e": -0.45}]}, "end_over_the_start_eV": {"r²SCAN": -0.65, "HSE06": -0.66, "DD-PBE0": -0.68, "HISS": -0.78, "HSE06, relaxed": -0.68}, "barrier_eV": {"r²SCAN": 1.2, "HSE06": 1.24, "DD-PBE0": 1.24, "HISS": 1.23, "HSE06, relaxed": 1.22}, "barrier's_range_across_methods": {"eV": 0.03, "percent_of_their_mean": 3}, "zero-point_change_eV": -0.01, "rates": {"100 °C": {"prefactor_THz": 66.0, "log10_of_the_rate_per_second": {"r²SCAN": -2.5, "HSE06": -2.9, "DD-PBE0": -2.9, "HISS": -2.8, "HSE06, relaxed": -2.6}, "range_in_decades": 0.5, "H's_rate_over_D's": 1.1}, "250 °C": {"prefactor_THz": 76.0, "log10_of_the_rate_per_second": {"r²SCAN": 2.3, "HSE06": 1.9, "DD-PBE0": 2.0, "HISS": 2.0, "HSE06, relaxed": 2.1}, "range_in_decades": 0.3, "H's_rate_over_D's": 1.1}, "400 °C": {"prefactor_THz": 82.0, "log10_of_the_rate_per_second": {"r²SCAN": 4.9, "HSE06": 4.6, "DD-PBE0": 4.7, "HISS": 4.7, "HSE06, relaxed": 4.8}, "range_in_decades": 0.3, "H's_rate_over_D's": 1.1}}}]}], "note_on_the_runs": "A run of rough relaxations has up to four, with the time of all and the steps of the longest.", "run_times": ["rough r²SCAN relaxations of a search, in our DFT code, 10 runs (169 atoms): 92 to 551 s each on 8 vCPUs (AMD EPYC).", "rough r²SCAN bands, with their saddles and descents, in our DFT code, 43 runs (169 atoms): 138 to 2,395 s each on 8 vCPUs (AMD EPYC).", "r²SCAN saddle search and single point, in our DFT code, 6 runs (169 atoms): 204 to 692 s each on 8 vCPUs (AMD EPYC).", "single points in HSE06, DD-PBE0, HISS, with the search for lower states, in our DFT code, 10 runs (169 atoms): 37 to 64 s each on one H200.", "HSE06 saddle search and single point, in our DFT code, 5 runs (169 atoms): 27 to 41 s each on one H200.", "r²SCAN relaxation and single point, in our DFT code, 5 runs (169 atoms): 166 to 239 s each on 8 vCPUs (AMD EPYC).", "HSE06 relaxation and single point, in our DFT code, 5 runs (169 atoms): 20 to 28 s each on one H200.", "the whole cell's rough r²SCAN force constants, by finite differences, in our DFT code, 7 runs (169 atoms): 149 to 206 s each on one H200.", "the whole cell's rough r²SCAN force constants, by finite differences, in our DFT code (169 atoms): 163 s on one H100.", "single points in r²SCAN, HSE06, DD-PBE0, HISS, with the search for lower states, in our DFT code, 2 runs (169 atoms): 40 to 55 s each on one H100."]}